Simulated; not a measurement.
{"formula": "Ca5Ge3", "space_group": "I4/mcm", "property": "shifts of the vibrations at Γ with pressure", "method": {"name": "harmonic modes at Γ, from force constants by perturbation theory in r²SCAN, in cells with 2% less and more volume, with the shape and atoms relaxed", "program": "The DFT code, with our own scripts for the modes and their slopes", "known_error": "In our only test on a metal, Sb, the slope was nearly twice the measured one, while in 14 insulators without moments, half of 62 measured slopes, all under 10 cm⁻¹ per GPa, were met within 0.4."}, "notes": ["A Grüneisen parameter is −d ln ν/d ln V, and a slope is that times the frequency over the bulk modulus, both at zero pressure and 0 K.", "In our tests, two codes' Grüneisen parameters differed by up to 0.15 for lines above 170 cm⁻¹, and mostly by up to 0.4 for those from 90 to 150, and none under 90 was compared. For a line near 90 cm⁻¹ that pressure softens fast, they were −5.9 and −4.4.", "In our tests on 20 non-magnetic metals in r²SCAN, 1.5 times the k-points along each axis changed the highest line's Grüneisen parameter by 3% or less in 18, and by 10 and 14% in the other two.", "The k-points can move a metal's low modes far: in our tests a denser mesh raised one by half in one metal, and made a large imaginary one real in another."], "caution": "Some of these results are doubtful; see the notes after them.", "structure": {"cell": {"a": 7.694, "c": 14.803}, "sites": [["Ca", "4c", 0, 0, 0], ["Ca", "16l", 0.1794, 0.6794, 0.139], ["Ge", "4a", 0, 0, 0.25], ["Ge", "8h", 0.3825, 0.8825, 0]], "relaxed_in": "r²SCAN", "starting_structure": "a measured one from the Crystallography Open Database"}, "values": {"highest_mode_slope_cm-1_per_GPa": 6.5, "highest_mode_gruneisen_parameter": 1.12, "least_gruneisen_parameter_of_modes_from_50_cm-1": 0.0, "modes": [{"frequency_cm-1": 60, "symmetry": "A1u", "allowed_in": "neither Raman nor infrared", "gruneisen_parameter": 2.0, "slope_cm-1_per_GPa": 3.0, "kinetic_energy_and_motion": "Ca 100%"}, {"frequency_cm-1": 84, "symmetry": "A2u", "allowed_in": "infrared", "gruneisen_parameter": 2.6, "slope_cm-1_per_GPa": 5.3, "kinetic_energy_and_motion": "Ge 53%, Ca 47%"}, {"frequency_cm-1": 90, "symmetry": "A2g", "allowed_in": "neither Raman nor infrared", "gruneisen_parameter": 2.2, "slope_cm-1_per_GPa": 4.8, "kinetic_energy_and_motion": "Ge 100%"}, {"frequency_cm-1": 92, "symmetry": "Eg", "allowed_in": "Raman", "gruneisen_parameter": 1.1, "slope_cm-1_per_GPa": 2.4, "kinetic_energy_and_motion": "Ge 95%"}, {"frequency_cm-1": 97, "symmetry": "Eu", "allowed_in": "infrared", "gruneisen_parameter": 2.1, "slope_cm-1_per_GPa": 4.9, "kinetic_energy_and_motion": "Ge 89%"}, {"frequency_cm-1": 101, "symmetry": "B1u", "allowed_in": "neither Raman nor infrared", "gruneisen_parameter": 0.0, "slope_cm-1_per_GPa": 0.1, "kinetic_energy_and_motion": "Ge 79%, Ca 21%; shifts Ge₂ groups"}, {"frequency_cm-1": 116, "symmetry": "Eu", "allowed_in": "infrared", "gruneisen_parameter": 1.0, "slope_cm-1_per_GPa": 3.0, "kinetic_energy_and_motion": "Ge 57%, Ca 43%"}, {"frequency_cm-1": 121, "symmetry": "Eg", "allowed_in": "Raman", "gruneisen_parameter": 1.2, "slope_cm-1_per_GPa": 3.7, "kinetic_energy_and_motion": "Ge 90%"}, {"frequency_cm-1": 122, "symmetry": "B1g", "allowed_in": "Raman", "gruneisen_parameter": 1.2, "slope_cm-1_per_GPa": 3.6, "kinetic_energy_and_motion": "Ca 86%"}, {"frequency_cm-1": 130, "symmetry": "B2u", "allowed_in": "neither Raman nor infrared", "gruneisen_parameter": 1.5, "slope_cm-1_per_GPa": 4.8, "kinetic_energy_and_motion": "Ca 100%"}, {"frequency_cm-1": 131, "symmetry": "A2g", "allowed_in": "neither Raman nor infrared", "gruneisen_parameter": 1.0, "slope_cm-1_per_GPa": 3.2, "kinetic_energy_and_motion": "Ge 95%; turns Ge₂ groups"}, {"frequency_cm-1": 133, "symmetry": "A2u", "allowed_in": "infrared", "gruneisen_parameter": 0.7, "slope_cm-1_per_GPa": 2.4, "kinetic_energy_and_motion": "Ge 50%, Ca 50%"}, {"frequency_cm-1": 134, "symmetry": "Eg", "allowed_in": "Raman", "gruneisen_parameter": 1.4, "slope_cm-1_per_GPa": 4.5, "kinetic_energy_and_motion": "Ca 98%"}, {"frequency_cm-1": 136, "symmetry": "Eu", "allowed_in": "infrared", "gruneisen_parameter": 1.4, "slope_cm-1_per_GPa": 4.5, "kinetic_energy_and_motion": "Ca 81%, Ge 19%"}, {"frequency_cm-1": 145, "symmetry": "Eu", "allowed_in": "infrared", "gruneisen_parameter": 1.3, "slope_cm-1_per_GPa": 4.8, "kinetic_energy_and_motion": "Ca 69%, Ge 31%"}, {"frequency_cm-1": 145, "symmetry": "B1g", "allowed_in": "Raman", "gruneisen_parameter": 1.3, "slope_cm-1_per_GPa": 4.6, "kinetic_energy_and_motion": "Ge 86%; turns Ge₂ groups"}, {"frequency_cm-1": 148, "symmetry": "A1g", "allowed_in": "Raman", "gruneisen_parameter": 1.1, "slope_cm-1_per_GPa": 4.0, "kinetic_energy_and_motion": "Ca 88%"}, {"frequency_cm-1": 154, "symmetry": "B1u", "allowed_in": "neither Raman nor infrared", "gruneisen_parameter": 1.4, "slope_cm-1_per_GPa": 5.5, "kinetic_energy_and_motion": "Ca 93%"}, {"frequency_cm-1": 155, "symmetry": "Eg", "allowed_in": "Raman", "gruneisen_parameter": 1.3, "slope_cm-1_per_GPa": 4.8, "kinetic_energy_and_motion": "Ca 89%"}, {"frequency_cm-1": 155, "symmetry": "A2g", "allowed_in": "neither Raman nor infrared", "gruneisen_parameter": 1.4, "slope_cm-1_per_GPa": 5.5, "kinetic_energy_and_motion": "Ca 95%"}, {"frequency_cm-1": 157, "symmetry": "A2u", "allowed_in": "infrared", "gruneisen_parameter": 1.1, "slope_cm-1_per_GPa": 4.4, "kinetic_energy_and_motion": "Ca 84%, Ge 16%"}, {"frequency_cm-1": 157, "symmetry": "B2g", "allowed_in": "Raman", "gruneisen_parameter": 0.8, "slope_cm-1_per_GPa": 3.1, "kinetic_energy_and_motion": "Ca 85%, Ge 15%"}, {"frequency_cm-1": 159, "symmetry": "Eu", "allowed_in": "infrared", "gruneisen_parameter": 1.4, "slope_cm-1_per_GPa": 5.3, "kinetic_energy_and_motion": "Ca 64%, Ge 36%"}, {"frequency_cm-1": 180, "symmetry": "A2u", "allowed_in": "infrared", "gruneisen_parameter": 1.16, "slope_cm-1_per_GPa": 5.1, "kinetic_energy_and_motion": "Ca 72%, Ge 28%"}, {"frequency_cm-1": 184, "symmetry": "B1u", "allowed_in": "neither Raman nor infrared", "gruneisen_parameter": 1.34, "slope_cm-1_per_GPa": 6.1, "kinetic_energy_and_motion": "Ca 87%"}, {"frequency_cm-1": 184, "symmetry": "Eg", "allowed_in": "Raman", "gruneisen_parameter": 1.63, "slope_cm-1_per_GPa": 7.4, "kinetic_energy_and_motion": "Ca 97%"}, {"frequency_cm-1": 191, "symmetry": "B2g", "allowed_in": "Raman", "gruneisen_parameter": 0.86, "slope_cm-1_per_GPa": 4.0, "kinetic_energy_and_motion": "Ca 97%"}, {"frequency_cm-1": 208, "symmetry": "A1u", "allowed_in": "neither Raman nor infrared", "gruneisen_parameter": 0.77, "slope_cm-1_per_GPa": 3.9, "kinetic_energy_and_motion": "Ca 100%"}, {"frequency_cm-1": 209, "symmetry": "A1g", "allowed_in": "Raman", "gruneisen_parameter": 0.77, "slope_cm-1_per_GPa": 4.0, "kinetic_energy_and_motion": "Ca 93%"}, {"frequency_cm-1": 218, "symmetry": "Eu", "allowed_in": "infrared", "gruneisen_parameter": 1.24, "slope_cm-1_per_GPa": 6.7, "kinetic_energy_and_motion": "Ca 88%"}, {"frequency_cm-1": 228, "symmetry": "Eu", "allowed_in": "infrared", "gruneisen_parameter": 0.99, "slope_cm-1_per_GPa": 5.5, "kinetic_energy_and_motion": "Ca 95%"}, {"frequency_cm-1": 231, "symmetry": "A1g", "allowed_in": "Raman", "gruneisen_parameter": 1.19, "slope_cm-1_per_GPa": 6.8, "kinetic_energy_and_motion": "Ge 82%, Ca 18%; stretches Ge–Ge"}, {"frequency_cm-1": 235, "symmetry": "B2g", "allowed_in": "Raman", "gruneisen_parameter": 1.12, "slope_cm-1_per_GPa": 6.5, "kinetic_energy_and_motion": "Ge 81%, Ca 19%; stretches Ge–Ge"}], "bulk_modulus_GPa": 41, "percent_change_of_axes_for_1_percent_of_volume": {"a": 0.27, "c": 0.46}}, "ground_state": {"method": "r²SCAN", "program": "dft", "energy_above_hull_meV_per_atom": 1, "magnetic_order": "none"}, "notes_on_the_results": {"notes": ["If it's really a metal, free electrons largely hide the infrared lines.", "A separate calculation of its harmonic spectrum, by frozen waves, found no imaginary mode at its own wavevectors.", "The remaining notes are on the crystal's structure and ground state.", "The ground state's bands, in r²SCAN, touch or overlap only slightly, and that functional can close a real gap."]}, "run_times": {"this_property": ["r²SCAN relaxation in a fixed cell, 5 runs (16 atoms, 200 k-points): from 15 s (2 steps) to 22 s (3 steps) on 16 vCPUs (AMD EPYC), summing to 90 s.", "r²SCAN DFPT Γ-point phonons with their ground state, 3 runs (16 atoms, 200 k-points): 21 to 24 min each on 16 vCPUs (AMD EPYC), summing to 69 min.", "Together these used 19 vCPU-hours."]}}